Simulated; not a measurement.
{"material": "amorphous Ge₀.₈Sc₀.₂O₁.₉ on 4H-SiC", "family": "amorphous insulators on GaN and silicon carbide", "design": {"channel": "4H-SiC", "host": "Ge", "guest": "Sc", "share": 0.2, "nitrogen": 0}, "what": "one cell of amorphous Ge₀.₈Sc₀.₂O₁.₉", "formula": "Sc8Ge32O76", "method": "Quenched from the melt with the learned potential PET-MAD, which also gave the vibrations, and relaxed with its cell in r²SCAN (our DFT code). The gap with vibrations is from one snapshot, so its difference from the gap at rest is noisy. A gap is at Γ. It passes over one filled level for every 20 anions, and up to as many empty ones that are spread over fewer than ten atoms. The optical permittivity is from r²SCAN in VASP.", "check_against_measurements": {"summary": "Barriers for holes were compared with 18 photoemission values from three groups, mostly of simple oxides on GaN. A change of insulator within one group's values was 0.63 eV off, against 1.03 eV for predicting no change, but among the metal oxides alone it was hardly better than predicting no change. Barriers for electrons failed the same check (1.6 eV off, no better than no change), and oxynitrides, the interface's own dipole and the other properties are unchecked.", "properties": {"barrier for holes": {"bar": "missed, with an error in a change of 0.63 eV, where 0.5 was allowed and predicting no change gives 1.03", "least_change_taken_as_resolved": "0.65 eV"}}, "failed": {"barrier for electrons": "an error in a change of 1.63 eV, against a bar of 0.50 and 1.60 for predicting no change"}}, "known_limit": "Against 12 measured cases on GaN and SiC, ten of this method's conduction edges were within about 0.8 eV, as often high as low. MgO's was about 3 eV too low, and that of an oxide of Al and Ti 1.5 eV too high. So a change in the barrier for electrons between insulators was no better than predicting none.", "caveats": ["By our own rule, a cell is partly crystallised if its cations' strongest Bragg peak is over half a perfect crystal's. Glassy ones have 0.15 to 0.4 of it, and some lie between.", "The hybrid's gaps of these glasses can miss those of real films by about 2 eV either way. Silica's is 9.9 eV against a measured 8.9 (Afanas'ev and Stesmans, 2000), and MgO's barriers on GaN are 2.3 eV for holes and 0.1 for electrons, against a measured 1.2 and 2.8 (Supardan and colleagues, 2019)."], "quench_ps": 14.7, "partly_crystallised": false, "density_g_cm3": 3.553, "optical_permittivity_zz": 2.795, "gap_ev": {"r2scan": 3.569, "hse06": 4.72, "dielectric_dependent_pbe0": 6.58, "dielectric_dependent_pbe0_with_vibrations": 6.174}, "cations": {"Ge": {"anions_around": 4.125, "median_bond_angstrom": 1.755}, "Sc": {"anions_around": 5.375, "median_bond_angstrom": 2.084}}, "largest_force_left_ev_angstrom": 0.042, "structure_from_learned_potential": {"lattice_angstrom": [[12.154, 0.0, 0.0], [0.0, 12.154, 0.0], [0.0, 0.0, 12.154]], "sites_fractional": [["O", 0.9498, 0.1467, 0.3269], ["Sc", 0.9513, 0.5242, 0.5184], ["O", 0.0409, 0.1653, 0.115], ["Ge", 0.8223, 0.4198, 0.727], ["Ge", 0.1666, 0.8187, 0.7785], ["O", 0.7167, 0.37, 0.6425], ["O", 0.9534, 0.5958, 0.3532], ["Ge", 0.0491, 0.7107, 0.3985], ["Ge", 0.4182, 0.8919, 0.4577], ["O", 0.4912, 0.9665, 0.5508], ["O", 0.9557, 0.577, 0.1002], ["O", 0.9032, 0.8877, 0.5782], ["O", 0.1199, 0.5088, 0.6162], ["O", 0.438, 0.6793, 0.881], ["Ge", 0.3812, 0.1342, 0.117], ["O", 0.9819, 0.6861, 0.5346], ["O", 0.2154, 0.2292, 0.4402], ["Ge", 0.022, 0.0778, 0.228], ["O", 0.6444, 0.2516, 0.1235], ["O", 0.0954, 0.0434, 0.5472], ["O", 0.7547, 0.2203, 0.4569], ["Sc", 0.6295, 0.4838, 0.28], ["O", 0.8366, 0.2277, 0.9998], ["Ge", 0.4839, 0.0733, 0.6469], ["O", 0.8475, 0.4109, 0.4565], ["O", 0.584, 0.0987, 0.3473], ["Ge", 0.719, 0.3566, 0.4993], ["Ge", 0.6232, 0.6421, 0.6887], ["O", 0.4958, 0.0445, 0.1308], ["Ge", 0.087, 0.8366, 0.1557], ["O", 0.987, 0.9444, 0.1759], ["Ge", 0.6557, 0.1171, 0.4713], ["Ge", 0.1625, 0.5542, 0.749], ["O", 0.8796, 0.5434, 0.6705], ["O", 0.7395, 0.7133, 0.7407], ["Ge", 0.5453, 0.9954, 0.2563], ["O", 0.6636, 0.6141, 0.9632], ["O", 0.1503, 0.2698, 0.6912], ["O", 0.4758, 0.7484, 0.1024], ["O", 0.7475, 0.767, 0.4978], ["Sc", 0.2174, 0.1666, 0.593], ["O", 0.2752, 0.0814, 0.0339], ["Sc", 0.7952, 0.9, 0.1874], ["O", 0.7649, 0.0477, 0.1365], ["Ge", 0.1828, 0.919, 0.5001], ["O", 0.1333, 0.8831, 0.6474], ["Ge", 0.9692, 0.1737, 0.9924], ["Ge", 0.2496, 0.1252, 0.3504], ["O", 0.6346, 0.5931, 0.5524], ["O", 0.3134, 0.4738, 0.4501], ["O", 0.4294, 0.9196, 0.3131], ["O", 0.5221, 0.4384, 0.1708], ["Ge", 0.6311, 0.6981, 0.4548], ["Ge", 0.467, 0.7864, 0.9677], ["O", 0.0493, 0.7762, 0.0299], ["O", 0.3538, 0.1215, 0.6682], ["O", 0.0933, 0.4585, 0.8305], ["O", 0.5134, 0.7333, 0.6888], ["O", 0.0607, 0.4038, 0.45], ["Ge", 0.0053, 0.9672, 0.6385], ["O", 0.9462, 0.0687, 0.7247], ["O", 0.1698, 0.621, 0.4306], ["O", 0.5139, 0.7806, 0.4448], ["O", 0.5654, 0.3869, 0.9431], ["O", 0.3868, 0.9046, 0.9501], ["O", 0.2961, 0.8225, 0.4928], ["O", 0.0726, 0.7337, 0.2524], ["O", 0.2192, 0.8803, 0.1203], ["O", 0.3731, 0.6661, 0.3275], ["Ge", 0.1776, 0.4736, 0.4851], ["Ge", 0.7231, 0.1553, 0.0543], ["Ge", 0.2581, 0.943, 0.9955], ["O", 0.3503, 0.1614, 0.2565], ["O", 0.0538, 0.2439, 0.9032], ["O", 0.7204, 0.9983, 0.5156], ["O", 0.0824, 0.8541, 0.4236], ["O", 0.8523, 0.8944, 0.3382], ["O", 0.9302, 0.3259, 0.7184], ["Ge", 0.6314, 0.9852, 0.8692], ["Ge", 0.3252, 0.6282, 0.4533], ["Ge", 0.9147, 0.5201, 0.2272], ["Sc", 0.4937, 0.7506, 0.2585], ["O", 0.6313, 0.8816, 0.2392], ["O", 0.7754, 0.5022, 0.2248], ["O", 0.2983, 0.5655, 0.7833], ["O", 0.7765, 0.4379, 0.8601], ["O", 0.5459, 0.0112, 0.761], ["O", 0.6183, 0.6478, 0.3209], ["O", 0.1642, 0.9176, 0.8856], ["O", 0.9753, 0.8665, 0.7739], ["O", 0.4189, 0.2554, 0.0535], ["O", 0.5727, 0.1669, 0.5795], ["O", 0.5981, 0.8556, 0.9311], ["Ge", 0.3839, 0.6801, 0.7373], ["Ge", 0.0588, 0.3241, 0.7844], ["Ge", 0.8071, 0.8948, 0.47], ["Sc", 0.7348, 0.7451, 0.9131], ["O", 0.9729, 0.3901, 0.2382], ["O", 0.9498, 0.0325, 0.9569], ["O", 0.7681, 0.933, 0.8417], ["O", 0.8922, 0.6833, 0.8857], ["O", 0.5873, 0.5246, 0.7618], ["O", 0.0957, 0.6874, 0.7669], ["O", 0.1531, 0.0471, 0.2797], ["Ge", 0.9318, 0.695, 0.0246], ["Ge", 0.9053, 0.9803, 0.834], ["O", 0.3474, 0.6329, 0.5929], ["O", 0.6434, 0.1061, 0.9422], ["Ge", 0.6445, 0.4928, 0.8912], ["Sc", 0.9101, 0.708, 0.7089], ["Ge", 0.5363, 0.3373, 0.0749], ["Sc", 0.9497, 0.3044, 0.3666], ["O", 0.6142, 0.4007, 0.4183], ["O", 0.818, 0.7801, 0.0666], ["O", 0.286, 0.0219, 0.4556], ["O", 0.3039, 0.8008, 0.749]]}, "structure_after_r2scan": {"lattice_angstrom": [[12.447, -0.391, -0.0], [-0.391, 12.308, -0.094], [-0.0, -0.094, 11.91]], "sites_fractional": [["O", 0.9555, 0.1455, 0.3402], ["Sc", 0.9516, 0.5218, 0.523], ["O", 0.0217, 0.1716, 0.1177], ["Ge", 0.8252, 0.413, 0.7397], ["Ge", 0.1797, 0.808, 0.7779], ["O", 0.7198, 0.3584, 0.6557], ["O", 0.9623, 0.5839, 0.3603], ["Ge", 0.0506, 0.7114, 0.4078], ["Ge", 0.429, 0.8987, 0.4552], ["O", 0.5013, 0.0018, 0.5249], ["O", 0.9335, 0.5754, 0.1053], ["O", 0.9385, 0.9142, 0.5268], ["O", 0.1078, 0.5064, 0.6152], ["O", 0.4183, 0.6686, 0.8815], ["Ge", 0.3883, 0.1289, 0.118], ["O", 0.9821, 0.6884, 0.5425], ["O", 0.2336, 0.2303, 0.4479], ["Ge", 0.0217, 0.0852, 0.233], ["O", 0.6544, 0.2588, 0.1053], ["O", 0.1271, 0.039, 0.5689], ["O", 0.7597, 0.2225, 0.4538], ["Sc", 0.6205, 0.4869, 0.2991], ["O", 0.837, 0.2177, 0.9716], ["Ge", 0.4927, 0.0848, 0.6461], ["O", 0.841, 0.4138, 0.4679], ["O", 0.6086, 0.0926, 0.3409], ["Ge", 0.7164, 0.3502, 0.5093], ["Ge", 0.6237, 0.6405, 0.6877], ["O", 0.5014, 0.0491, 0.1272], ["Ge", 0.0741, 0.843, 0.1651], ["O", 0.9856, 0.9515, 0.1789], ["Ge", 0.6641, 0.111, 0.4761], ["Ge", 0.156, 0.5506, 0.7509], ["O", 0.8841, 0.5351, 0.6806], ["O", 0.7438, 0.7087, 0.7387], ["Ge", 0.5506, 0.9946, 0.2493], ["O", 0.6537, 0.6175, 0.9539], ["O", 0.1475, 0.277, 0.689], ["O", 0.4763, 0.7302, 0.0999], ["O", 0.7571, 0.7807, 0.4903], ["Sc", 0.2315, 0.178, 0.6034], ["O", 0.2831, 0.0684, 0.0356], ["Sc", 0.7855, 0.9113, 0.1741], ["O", 0.7591, 0.0545, 0.1192], ["Ge", 0.2021, 0.9218, 0.5111], ["O", 0.1315, 0.869, 0.6539], ["Ge", 0.9634, 0.1657, 0.9866], ["Ge", 0.257, 0.1286, 0.3515], ["O", 0.6331, 0.6061, 0.5453], ["O", 0.2988, 0.4741, 0.4533], ["O", 0.4348, 0.9168, 0.3063], ["O", 0.5305, 0.4267, 0.1782], ["Ge", 0.6347, 0.7149, 0.4537], ["Ge", 0.4623, 0.7752, 0.9673], ["O", 0.035, 0.7783, 0.038], ["O", 0.3686, 0.1318, 0.6684], ["O", 0.093, 0.4542, 0.8376], ["O", 0.5241, 0.7309, 0.7079], ["O", 0.0496, 0.3949, 0.4442], ["Ge", 0.0161, 0.9606, 0.639], ["O", 0.9524, 0.0649, 0.7163], ["O", 0.1673, 0.6194, 0.4342], ["O", 0.5316, 0.8041, 0.445], ["O", 0.557, 0.3901, 0.9391], ["O", 0.3837, 0.8884, 0.966], ["O", 0.3161, 0.84, 0.5222], ["O", 0.036, 0.7433, 0.261], ["O", 0.2098, 0.8752, 0.1334], ["O", 0.37, 0.6761, 0.3312], ["Ge", 0.1638, 0.4697, 0.4811], ["Ge", 0.7203, 0.1579, 0.0361], ["Ge", 0.2592, 0.9291, 0.006], ["O", 0.3623, 0.16, 0.2593], ["O", 0.0574, 0.2341, 0.902], ["O", 0.7326, 0.0061, 0.5341], ["O", 0.1196, 0.8444, 0.4208], ["O", 0.8263, 0.9301, 0.3269], ["O", 0.9262, 0.3212, 0.7324], ["Ge", 0.6226, 0.9784, 0.8598], ["Ge", 0.3199, 0.6238, 0.4517], ["Ge", 0.8999, 0.5174, 0.237], ["Sc", 0.4961, 0.7524, 0.2567], ["O", 0.6247, 0.8826, 0.2185], ["O", 0.7638, 0.52, 0.2516], ["O", 0.2928, 0.5582, 0.7531], ["O", 0.7717, 0.4416, 0.8703], ["O", 0.537, 0.996, 0.7492], ["O", 0.6074, 0.6536, 0.3227], ["O", 0.1705, 0.9013, 0.8898], ["O", 0.9502, 0.8655, 0.7549], ["O", 0.4263, 0.2474, 0.0495], ["O", 0.5956, 0.1736, 0.5889], ["O", 0.5907, 0.8506, 0.9267], ["Ge", 0.3866, 0.6762, 0.7309], ["Ge", 0.0572, 0.3197, 0.7872], ["Ge", 0.8122, 0.9133, 0.4665], ["Sc", 0.7298, 0.7492, 0.9111], ["O", 0.9328, 0.3827, 0.2385], ["O", 0.944, 0.0243, 0.9497], ["O", 0.7568, 0.934, 0.8339], ["O", 0.8838, 0.6827, 0.8913], ["O", 0.5916, 0.5165, 0.7509], ["O", 0.0987, 0.6808, 0.7783], ["O", 0.1548, 0.0675, 0.2693], ["Ge", 0.9176, 0.6948, 0.0346], ["Ge", 0.8936, 0.98, 0.8211], ["O", 0.3831, 0.6472, 0.5775], ["O", 0.635, 0.1035, 0.9269], ["Ge", 0.6418, 0.4923, 0.8857], ["Sc", 0.9098, 0.6958, 0.7227], ["Ge", 0.542, 0.3338, 0.0722], ["Sc", 0.923, 0.2971, 0.3712], ["O", 0.6127, 0.3912, 0.4318], ["O", 0.8095, 0.7802, 0.0676], ["O", 0.2929, 0.0206, 0.441], ["O", 0.311, 0.7934, 0.7436]]}, "run_times": ["r²SCAN and HSE06 on the channel's crystal in our DFT code (8 atoms): 8 s on 16 vCPUs (Intel Xeon).", "melt, quench and vibrations of the glass with PET-MAD, 6 runs (116 atoms): 2,376 to 3,223 s each on 4 vCPUs (AMD EPYC).", "r²SCAN relaxation of the glass in our DFT code, 6 runs (116 atoms): 226 to 711 s each on 16 vCPUs (AMD EPYC, Intel Xeon).", "levels of the glass in our DFT code, once with HSE06 and twice with dielectric-dependent PBE0, 6 runs (116 atoms): 438 to 780 s each on 16 vCPUs (AMD EPYC).", "melt and quench of the insulator on the channel with PET-MAD, 10 runs (296 atoms): 1,007 to 4,465 s each on 16 vCPUs (AMD EPYC, Intel Xeon).", "r²SCAN relaxation of the stack in our DFT code, 10 runs (392 atoms): 260 to 508 s each on 16 vCPUs (AMD EPYC, Intel Xeon)."]}